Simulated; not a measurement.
{"formula": "Rb2BaPa2O7", "space_group": "I4/mmm", "property": "electric field gradients and quadrupole couplings", "method": {"name": "r²SCAN", "program": "dft", "known_error": "In our tests on 74 crystals, 83 quadrupole couplings of various elements lay typically 10% from the measured ones, and within 25% four times in five, though small ones can be far off."}, "notes": ["The gradients are for atoms at rest. Vzz is the tensor's principal value of largest size. A coupling is the size of eQVzz/h, for the isotope's tabulated quadrupole moment Q (Stone, IAEA, INDC(NDS)-0833, 2021). A site's number counts its element's sites in the structure's order. The gradients are calculated with harder PAW data than usual, which can change the gradients at elements other than Pa by about a tenth.", "Spin–orbit coupling is left out, which can move the gradients at and beside Pa. In our tests it moved some heavy elements' by next to nothing, and Bi's in Bi₂Se₃ by over half.", "The remaining notes are on the crystal's structure and ground state.", "Few compounds of Pa have been made, so a missing competing phase is likelier than usual.", "Where empty 5f levels set the gap, that in r²SCAN can be far narrower than a hybrid functional's, and we haven't tested it against measurement.", "With spin–orbit coupling a gap in r²SCAN is usually too narrow, so it needn't be nearer the real one than the gap without."], "values": {"sites": {"Rb": {"Vzz_1e21_V_per_m2": -1.41, "asymmetry": 0.0, "isotope": "87Rb", "quadrupole_coupling_size_MHz": 4.56, "highest_NQR_line_MHz": 2.28}, "Ba": {"Vzz_1e21_V_per_m2": -0.95, "asymmetry": 0.0, "isotope": "137Ba", "quadrupole_coupling_size_MHz": 5.43, "highest_NQR_line_MHz": 2.72}, "Pa": {"Vzz_1e21_V_per_m2": 1.43, "asymmetry": 0.0, "Vzz_axis": "along c (towards a neighbouring O)"}, "O1": {"Vzz_1e21_V_per_m2": 0.5, "asymmetry": 0.0, "isotope": "17O", "quadrupole_coupling_size_MHz": 0.312, "highest_NQR_line_MHz": 0.094}, "O2": {"Vzz_1e21_V_per_m2": -2.15, "asymmetry": 0.0, "isotope": "17O", "quadrupole_coupling_size_MHz": 1.33, "highest_NQR_line_MHz": 0.399}, "O3": {"Vzz_1e21_V_per_m2": 1.29, "asymmetry": 0.54, "isotope": "17O", "quadrupole_coupling_size_MHz": 0.799, "highest_NQR_line_MHz": 0.228}}}, "structure": {"cell": {"a": 4.419, "c": 23.03}, "sites": [["Rb", "4e", 0, 0, 0.1938], ["Ba", "2a", 0, 0, 0], ["Pa", "4e", 0, 0, 0.4035], ["O", "2b", 0, 0, 0.5], ["O", "4e", 0, 0, 0.3162], ["O", "8g", 0, 0.5, 0.0858]], "relaxed_in": "r²SCAN", "starting_structure": "a calculated one from the Alexandria database"}, "ground_state": {"method": "r²SCAN", "program": "dft", "energy_above_hull_meV_per_atom": 0, "magnetic_order": "none"}, "run_times": {"this_property": ["r²SCAN single point with electric field gradients (12 atoms, 243 k-points, 800 eV cutoff): 49 s on 4 vCPUs (AMD EPYC)."]}}